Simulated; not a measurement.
{"formula": "LaAl2", "space_group": "Fd-3m", "property": "surface energy and work function", "of": {"face": "(1 1 0)", "terminations": ["Al, with LaAl at 1.44 Å beneath it as cut", "LaAl, with Al at 1.44 Å beneath it as cut"]}, "method": {"name": "r²SCAN on a slab", "program": "our DFT code", "known_error": "In our r²SCAN tests, work functions were 0.2 eV too low on average and up to 0.7 (37 faces of 16 crystals), and five elements' mean surface energies within 21% of measurement; compounds' are untested."}, "notes": ["The surface stress is rough: in our test on one face of a metal, it went from 0.8 to 1.9 N/m with the mesh and the thickness.", "The cut breaks 29.9 La–Al (3.37 Å), 12.8 Al–Al (2.88 Å) and 4.3 La–La (3.52 Å) bonds per nm², for the two new faces together.", "The slab's two sides differ, so its energy and stress are their means, and any pair of numbers is in the order of the terminations.", "The slab is bare and stoichiometric. A learned potential (PET-OMat) chose its cut and starting positions, from which r²SCAN relaxed it, with its middle held. A reconstruction may have been missed, and no other thickness was tried."], "caution": "The crystal's structure or ground state is in some doubt; see the notes after the results.", "structure": {"origin_choice": 2, "cell": {"a": 8.134}, "sites": [["La", "8a", 0.125, 0.125, 0.125], ["Al", "16d", 0.5, 0.5, 0.5]], "relaxed_in": "r²SCAN", "starting_structure": "a calculated one from the Materials Project", "slab": {"atoms": 30, "thickness_A": 14.4, "surface_cell": {"a": 5.75, "b": 8.13, "gamma": 90.0}}}, "values": {"mean_surface_energy_J_per_m2": 1.23, "work_function_eV": [4.17, 2.99], "mean_tensile_surface_stress_averaged_over_directions_N_per_m": 1.1, "outer_atoms_move_out_from_slab_middle_A": [{"Al": -0.24}, {"La": -0.07, "Al": -0.13}]}, "ground_state": {"method": "r²SCAN", "program": "our DFT code", "energy_above_hull_meV_per_atom": 0, "magnetic_order": "none"}, "notes_on_the_results": {"notes": ["Another cut of this face gives 1.16 J/m².", "The remaining notes are on the crystal's structure and ground state.", "Only estimates put some other structures of this formula higher, so one may still be lower. They rest partly on a stored DFT result in VASP's r²SCAN, shifted by a fit to the scale of our DFT code's r²SCAN, and partly on a structure that a learned potential relaxed, and DFT didn't."]}, "run_times": {"this_property": ["The learned potential PET-OMat, first guess at the structure, which DFT may not use (6 atoms): 8 s on 4 vCPUs (AMD EPYC).", "The learned potential PET-OMat, screening and relaxations of candidate slabs, 4 runs (at most 112 atoms): from 33 s (1 face) to 1.9 min (7 faces) on 16 vCPUs (AMD EPYC), summing to 3.8 min.", "Our DFT code, r²SCAN relaxation in a fixed cell, 7 runs (cell with vacuum): from 17 s (18 atoms, 49 k-points, 4 steps) to 65 s (30 atoms, 35 k-points, 5 steps) on 16 vCPUs, summing to 5.2 min.", "Our DFT code, r²SCAN single point, 10 runs: from 14 s (18 atoms, 100 k-points, cell with vacuum) to 53 s (30 atoms, 70 k-points, cell with vacuum) on 16 vCPUs (AMD EPYC), summing to 5.3 min.", "Our DFT code, r²SCAN single point, 3 runs (6 atoms): from 35 s (1,400 k-points) to 78 s (1,610 k-points) on 4 vCPUs (AMD EPYC), summing to 2.6 min.", "Together these used 4.0 vCPU-hours.", "These runs were for 7 cuts of its faces together."]}}